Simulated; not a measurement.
{"formula": "Hf3PdPt2Zn2Al", "space_group": "Amm2", "property": "Bader charges", "method": {"name": "r²SCAN, with Bader's analysis of the density", "program": "our DFT code", "known_error": "In our tests on over 100 crystals, our DFT code's and VASP's mean charges of an element differed by 0.01 e in the median, and by about 0.3 e at most, in perchlorates, where our DFT code's match a calculation with all the electrons."}, "notes": ["A Bader charge is not an oxidation state: in a salt it's usually smaller, and in an alloy it also counts how the atoms share the space.", "Our own script averages the atoms' charges, and gives any maximum of the density on a bond between two like atoms of a non-metal or metalloid to those atoms.", "Electrons between the atoms, as in an electride, count as an atom's unless the density has a maximum there.", "The values leave out spin–orbit coupling."], "values": {"mean_charges_e": {"Hf": 1.78, "Pd": -1.88, "Pt": -2.42, "Zn": -0.09, "Al": 1.57}, "mean_basin_volumes_Å3": {"Hf": 13.6, "Pd": 23.2, "Pt": 26.0, "Zn": 14.7, "Al": 8.4}}, "structure": {"cell": {"a": 3.451, "b": 12.508, "c": 7.123}, "sites": [["Hf", "2a", 0, 0, 0], ["Hf", "4d", 0, 0.2045, 0.407], ["Pd", "2a", 0, 0, 0.6007], ["Pt", "4e", 0.5, 0.1632, 0.1098], ["Zn", "4e", 0.5, 0.1341, 0.7358], ["Al", "2b", 0.5, 0, 0.3475]], "relaxed_in": "r²SCAN", "starting_structure": "a calculated one from the Open Quantum Materials Database"}, "ground_state": {"method": "r²SCAN", "program": "our DFT code", "energy_above_hull_meV_per_atom": 0, "magnetic_order": "none"}, "run_times": {"this_property": ["Our DFT code, r²SCAN single point with Bader charges (9 atoms, 576 k-points): 77 s on 4 vCPUs (AMD EPYC)."]}}